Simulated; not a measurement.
{"series": "XPS lines: one dangling bond's passivants (at H119, a dangling bond on Si, backed by three Si (a centre of the Pb family)) in a stack of Si₄O₅N₂ on Si(001), by the passivant", "what_changes": "the passivant. The atom with the hole differs too, as each member says", "about": "These values are gathered from the members' own records, and the series may have further members that aren't given here. A pair of members is compared in the methods that have both. The methods disagree on it if two put it in opposite orders, each by more than any stated margin, and it's otherwise too close to tell if one is within that margin. Signs are counted likewise. A percentage is null where the mean size is within the margin. Agreement between methods doesn't show that they're right.", "quantities": [{"quantity": "the change that the defect makes in an atom's Si 2p binding energy, in eV, with the defect in charge 0", "methods_and_checks": ["XPS binding energies by ΔSCF in VASP 6.6.1, with plane waves to 420 eV and PAW potentials, in the screened hybrid HSE06, the meta-GGA r²SCAN and the GGA PBEsol, each self-consistent. A binding energy is the total energy with one core electron taken from one atom, less the ground state's, with the atoms held. The valence electrons relax about the hole. The hole is spherical and has no spin, and the other core electrons are frozen, so there are no multiplets, spin–orbit splittings, satellites or widths. The structures were relaxed beforehand in our DFT code's HSE06. The runs have the one k-point (¼, ¼, ¼). The electron leaves the cell, and the hole's periodic images are removed by this study's own solution of Komsa and Pasquarello's model, with the layers' calculated optical permittivities. That leaves a lone hole at its nearest interface, with the thick layer on each side going on for ever, and with any layer of under 8.5 Å between them as it is. No layer has free carriers. The defect has the lowest form that a search found near its site, from starts that were built by rule or proposed by learned potentials. It's named as it was built, and its bonds show what it became. Only a few of the added and near atoms have a hole. Most near ones were picked for a bond to an added atom or for the largest change of their potential in our DFT code, so they aren't typical. Each charge has the spin that a search for lower electronic states found in our DFT code, and keeps it with the hole. Of the charges that stayed at the defect, those given are up to three that HSE06 has lowest as the Fermi level crosses the gap of Si, with the one at its top, and the neutral one of a bare O vacancy. None under −4 was tried, and those over +4 only for some impurities and added protons. The defect's own images are removed by that model too, with static permittivities, and its cell is lined up with the clean stack at the far atoms. Each binding energy is calculated as a difference from the same line in a gas, and put on an absolute scale by the measured Si 2p at 107.3 eV in SiH₄ (as given in Ozaki, arXiv:1607.05544, 2016). A shift uses no measured value. The valence edge of Si is its bulk's, at the layer's middle in the clean stack, in each functional's own bands, and a crystal's includes spin–orbit coupling. Its distance from this cell's last filled level is our DFT code's, with r²SCAN's for PBEsol. A measurement from the Fermi level is higher by that level's height over the edge. Against measurements, this study's HSE06 values (r²SCAN's at metals) were off on average by 0.32 eV (28.4%) in 55 shifts of atoms at interfaces or defects (with the right sign in 50 of the 51 of 0.3 eV or more), 0.33 eV (12.1%) in 16 shifts between layers (with the right sign in 16 of the 16 of 0.3 eV or more) and 0.42 eV (42% of a typical shift of 1 eV) in 38 lines counted from another element's or from a metal's Fermi level. Our marks are 25% with nine right signs in ten for each of the first two groups, and 0.5 eV for the third. By those, the first misses. Without GeO₂'s values, whose miss led us to change Ge's PAW file, the first group was 0.29 eV (26.6%) off, and the first misses. 49 more measured values have no calculated one. A measured peak's assignment to a bonding is itself often inferred, and some were measured on another shell, as Ga's and Ge's 3d. Of the shifts in the first two groups, Si's 36 were 0.20 eV (10.8%) off. As a test of the frozen core, HSE06's shifts between gas molecules were set against all-electron ΔSCF in PySCF: Si 2p was, on average over 5 shifts, 0.26 eV (12%) too large. Each value is one atom's, in one small model, and atoms of one bonding differ by a few tenths of an eV in a glass. The core is frozen but for the hole."], "members": [{"member": "a dangling bond on Si, backed by three Si (a centre of the Pb family), with F (built at H119), 0.9 Å into the Si from interface 1: Si112, bonded to the added F, with bonds to three Si and one F", "HSE06": 1.1, "r²SCAN": 1.09, "PBEsol": 1.01}, {"member": "a dangling bond on Si, backed by three Si (a centre of the Pb family), with N in place of the Si (built at H119 and Si112), 0.8 Å into the Si from interface 1: Si104, bonded to the added N, with bonds to three Si and one N", "HSE06": 1.11, "r²SCAN": 1.08, "PBEsol": 0.97}, {"member": "a dangling bond on Si, backed by three Si (a centre of the Pb family), with OH (built at H119), 0.7 Å into the Si from interface 1: Si112, bonded to the added O, with bonds to three Si and one O", "HSE06": 0.67, "r²SCAN": 0.67, "PBEsol": 0.63}, {"member": "a dangling bond on Si, backed by three Si (a centre of the Pb family), with P in place of the Si (built at H119 and Si112), 0.9 Å into the Si from interface 1: Si104, bonded to the added P, with bonds to three Si and one P", "HSE06": 0.44, "r²SCAN": 0.44, "PBEsol": 0.4}], "agreement": {"margin": 0.1, "all methods": {"on_each_member's_sign": {"agree": 4, "disagree": 0}, "on_each_pair's_order": {"agree": 5, "disagree": 0, "too_close_to_tell": 1}}, "r²SCAN against HSE06": {"on_each_member's_sign": {"agree": 4, "disagree": 0}, "on_each_pair's_order": {"agree": 5, "disagree": 0, "too_close_to_tell": 1}, "mean_difference": -0.01, "mean_absolute_difference_as_percent_of_the_mean_size": 1.2, "mean_absolute_difference_in_changes_between_members_as_percent_of_their_mean_size": 4.1}, "PBEsol against HSE06": {"on_each_member's_sign": {"agree": 4, "disagree": 0}, "on_each_pair's_order": {"agree": 5, "disagree": 0, "too_close_to_tell": 1}, "mean_difference": -0.0775, "mean_absolute_difference_as_percent_of_the_mean_size": 9.3, "mean_absolute_difference_in_changes_between_members_as_percent_of_their_mean_size": 14.3}}}, {"quantity": "the change that the defect makes in an atom's N 1s binding energy, in eV, with the defect in charge 0", "methods_and_checks": ["XPS binding energies by ΔSCF in VASP 6.6.1, with plane waves to 420 eV and PAW potentials, in the screened hybrid HSE06, the meta-GGA r²SCAN and the GGA PBEsol, each self-consistent. A binding energy is the total energy with one core electron taken from one atom, less the ground state's, with the atoms held. The valence electrons relax about the hole. The hole is spherical and has no spin, and the other core electrons are frozen, so there are no multiplets, spin–orbit splittings, satellites or widths. The structures were relaxed beforehand in our DFT code's HSE06. The runs have the one k-point (¼, ¼, ¼). The electron leaves the cell, and the hole's periodic images are removed by this study's own solution of Komsa and Pasquarello's model, with the layers' calculated optical permittivities. That leaves a lone hole at its nearest interface, with the thick layer on each side going on for ever, and with any layer of under 8.5 Å between them as it is. No layer has free carriers. The defect has the lowest form that a search found near its site, from starts that were built by rule or proposed by learned potentials. It's named as it was built, and its bonds show what it became. Only a few of the added and near atoms have a hole. Most near ones were picked for a bond to an added atom or for the largest change of their potential in our DFT code, so they aren't typical. Each charge has the spin that a search for lower electronic states found in our DFT code, and keeps it with the hole. Of the charges that stayed at the defect, those given are up to three that HSE06 has lowest as the Fermi level crosses the gap of Si, with the one at its top, and the neutral one of a bare O vacancy. None under −4 was tried, and those over +4 only for some impurities and added protons. The defect's own images are removed by that model too, with static permittivities, and its cell is lined up with the clean stack at the far atoms. Each binding energy is calculated as a difference from the same line in a gas, and put on an absolute scale by the measured N 1s at 405.56 eV in NH₃ (as given in Huang, J. Chem. Theory Comput., 20, 7990, 2024). A shift uses no measured value. The valence edge of Si is its bulk's, at the layer's middle in the clean stack, in each functional's own bands, and a crystal's includes spin–orbit coupling. Its distance from this cell's last filled level is our DFT code's, with r²SCAN's for PBEsol. A measurement from the Fermi level is higher by that level's height over the edge. Against measurements, this study's HSE06 values (r²SCAN's at metals) were off on average by 0.32 eV (28.4%) in 55 shifts of atoms at interfaces or defects (with the right sign in 50 of the 51 of 0.3 eV or more), 0.33 eV (12.1%) in 16 shifts between layers (with the right sign in 16 of the 16 of 0.3 eV or more) and 0.42 eV (42% of a typical shift of 1 eV) in 38 lines counted from another element's or from a metal's Fermi level. Our marks are 25% with nine right signs in ten for each of the first two groups, and 0.5 eV for the third. By those, the first misses. Without GeO₂'s values, whose miss led us to change Ge's PAW file, the first group was 0.29 eV (26.6%) off, and the first misses. 49 more measured values have no calculated one. A measured peak's assignment to a bonding is itself often inferred, and some were measured on another shell, as Ga's and Ge's 3d. As a test of the frozen core, HSE06's shifts between gas molecules were set against all-electron ΔSCF in PySCF: N 1s was, on average over 5 shifts, 0.07 eV (2%) off. Each value is one atom's, in one small model, and atoms of one bonding differ by a few tenths of an eV in a glass. The core is frozen but for the hole."], "members": [{"member": "a dangling bond on Si, backed by three Si (a centre of the Pb family), with N in place of the Si (built at H119 and Si112), 0.8 Å into the Si from interface 1: N139, 2.8 Å from the defect's centre, with bonds to three Si", "HSE06": 0.24, "r²SCAN": 0.23, "PBEsol": 0.22}, {"member": "a dangling bond on Si, backed by three Si (a centre of the Pb family), with OH (built at H119), 0.7 Å into the Si from interface 1: N134, 2.6 Å from the defect's centre, with bonds to three Si", "HSE06": 0.2, "r²SCAN": 0.19, "PBEsol": 0.19}, {"member": "a dangling bond on Si, backed by three Si (a centre of the Pb family), with P in place of the Si (built at H119 and Si112), 0.9 Å into the Si from interface 1: N134, 3.5 Å from the defect's centre, with bonds to three Si", "HSE06": 0.1, "r²SCAN": 0.1, "PBEsol": 0.08}], "agreement": {"margin": 0.1, "all methods": {"on_each_member's_sign": {"agree": 2, "disagree": 0, "too_close_to_tell": 1}, "on_each_pair's_order": {"agree": 1, "disagree": 0, "too_close_to_tell": 2}}, "r²SCAN against HSE06": {"on_each_member's_sign": {"agree": 2, "disagree": 0, "too_close_to_tell": 1}, "on_each_pair's_order": {"agree": 1, "disagree": 0, "too_close_to_tell": 2}, "mean_difference": -0.00667, "mean_absolute_difference_as_percent_of_the_mean_size": 3.7, "mean_absolute_difference_in_changes_between_members_as_percent_of_their_mean_size": null}, "PBEsol against HSE06": {"on_each_member's_sign": {"agree": 2, "disagree": 0, "too_close_to_tell": 1}, "on_each_pair's_order": {"agree": 1, "disagree": 0, "too_close_to_tell": 2}, "mean_difference": -0.0167, "mean_absolute_difference_as_percent_of_the_mean_size": 9.3, "mean_absolute_difference_in_changes_between_members_as_percent_of_their_mean_size": null}}}]}